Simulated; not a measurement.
{"formula": "Mg5Au2Zn", "space_group": "Pbam", "property": "relaxed structure and formation energy", "method": {"name": "r²SCAN", "program": "dft", "known_error": "On alloys and other crystals with few anions or none in our tests, it missed measured formation enthalpies by 0.05 eV per atom and volumes by 1.5% on average. Its competing phases and elements may have used any of our builds. Put on one zero, their energies agreed within 0.13 meV per atom in nine of ten, but about one magnetic run in fifty ended in another state."}, "notes": ["A learned potential took the relaxation's first steps, and DFT finished it. No distortion of lower symmetry was looked for, except any that an order of spins or orbitals brings, so the crystal may be unstable against one.", "The values with spin–orbit coupling rest on a further run, with no atom moved. All the others leave it out.", "The hull is built from a list of measured and predicted phases of these elements, in the same method. Most of those were relaxed by a learned potential and then loosely by DFT, which in a few left the potential's cell as it was.", "In our tests the cohesive energies of 22 transition metals missed by 0.4 eV per atom on average, and a compound carries its elements' errors in proportion.", "The states at the Fermi level are averaged over about 0.1 eV.", "A label such as Mg1 counts that element's sites, in the structure's order.", "The formation energy is relative to hcp Mg, fcc Au and hcp Zn.", "Our list of phases has no other structure of this formula, so none was compared."], "structure": {"cell": {"a": 5.819, "b": 11.245, "c": 4.461}, "sites": [["Mg", "2a", 0, 0, 0], ["Mg", "4g", 0.1112, 0.2647, 0], ["Mg", "4h", 0.1731, 0.6114, 0.5], ["Au", "4h", 0.1546, 0.8644, 0.5], ["Zn", "2c", 0, 0.5, 0]], "relaxed_in": "r²SCAN", "before_relaxation": {"source": "a calculated one from the Alexandria database", "space_group": "Pbam", "cell": {"a": 5.88, "b": 11.37, "c": 4.484}, "sites": [["Mg", "2a", 0, 0, 0], ["Mg", "4g", 0.1066, 0.2636, 0], ["Mg", "4h", 0.175, 0.6116, 0.5], ["Au", "4h", 0.1583, 0.8634, 0.5], ["Zn", "2c", 0, 0.5, 0]]}}, "values": {"formation_energy_eV_per_atom": -0.367, "energy_above_hull_meV_per_atom": 60, "cohesive_energy_eV_per_atom": 2.48, "band_gap_eV": 0.0, "states_at_fermi_level_per_eV_per_atom": 0.29, "unenhanced_sommerfeld_coefficient_mJ_per_K2_per_mol_of_atoms": 0.68, "density_g_per_cm3": 6.61, "volume_Å3_per_atom": 18.24, "magnetic_order": "none", "formation_energy_with_spin_orbit_eV_per_atom": -0.375, "band_gap_with_spin_orbit_eV": 0.0, "states_at_fermi_level_with_spin_orbit_per_eV_per_atom": 0.29, "dimensions_of_bonding": 3, "is_polar": false, "nearest_neighbours_Å": {"Mg–Zn": 2.72, "Mg–Au": 2.82}, "neighbours": {"Mg1": "4 Au at 2.85 Å, 2 Zn at 2.91 Å and 6 Mg (2 at 3.05 and 4 at 3.19 Å)", "Mg2": "1 Zn at 2.72 Å, 4 Au (2 at 2.84 and 2 at 3.08 Å) and 7 Mg at 2.93 to 3.11 Å", "Mg3": "2 Zn at 2.75 Å, 4 Au at 2.82 to 3.03 Å and 7 Mg at 3.09 to 3.21 Å", "Au": "10 Mg at 2.82 to 3.08 Å", "Zn": "8 Mg (2 at 2.72, 4 at 2.75 and 2 at 2.91 Å) [cube]"}, "shortest_distances_of_other_pairs_Å": {"Au–Zn": 3.37, "Au–Au": 3.54}, "lowest_mixture_of_other_formulas": [{"formula": "Mg2Au", "space_group": "Pnma", "share_of_atoms": 0.562, "formation_energy_eV_per_atom": -0.512}, {"formula": "Mg3Au", "space_group": "P-3c1", "share_of_atoms": 0.25, "formation_energy_eV_per_atom": -0.434, "structure_is_from": "the Materials Project"}, {"formula": "MgZn2", "space_group": "P6_3/mmc", "share_of_atoms": 0.188, "formation_energy_eV_per_atom": -0.165, "structure_is_from": "the Materials Project"}], "energy_above_that_mixture_meV_per_atom": 60}, "notes_on_the_results": {"notes": ["No lower state came from starting with parallel spins."]}, "run_times": {"relaxation_and_ground_state": ["The learned potential PET-MAD, first guess at the structure, which DFT may not use (16 atoms): 14 s on 4 vCPUs (AMD EPYC).", "r²SCAN single point, 2 runs (16 atoms): 25 s (120 k-points, light settings) and 32 s (36 k-points, spin-polarised) on 4 vCPUs (Intel Xeon).", "r²SCAN single point, 3 runs (16 atoms): from 10 s (120 k-points, spin-polarised, light settings) to 34 s (288 k-points) on 16 vCPUs (Intel Xeon), summing to 62 s.", "r²SCAN relaxation, 2 runs (16 atoms, 4 steps): 19 s (140 k-points) and 23 s (288 k-points) on 16 vCPUs (Intel Xeon).", "r²SCAN single point with band energies (16 atoms, 168 k-points, bands at 156 k-points): 23 s on 16 vCPUs (Intel Xeon).", "r²SCAN single point with density of states (16 atoms, 64 k-points, 512-point k-mesh for the density of states): 19 s on 16 vCPUs (Intel Xeon).", "r²SCAN+SOC single point with density of states (16 atoms, 64 k-points, 512-point k-mesh for the density of states): 70 s on 16 vCPUs (Intel Xeon).", "Together these used 62 vCPU-minutes."]}}